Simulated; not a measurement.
{"material": "amorphous SiO₂/largely crystalline HfO₂ with an oxide layer of 50% Al and 50% Na", "family": "dipole layers between amorphous silica and largely crystalline hafnia", "design": {"dopant": "Na", "codopant": "Al", "share": 50}, "added_cations_1e14_per_cm2": {"Al": 3.63, "Na": 3.63}, "method": "Learned potentials made this structure. NEP89 quenched the two films, and PET-MAD relaxed them, and then, with every mass set to 25 u, melted the middle of the stack at 5000 K, held it at 3200 K for 4.5 ps, cooled it to 1400 K in 9 ps and then to 100 K, and relaxed it. r²SCAN at 500 eV (PAW, Γ point, dipole correction) then relaxed it for up to 12 steps, towards 0.12 eV/Å. Atoms tagged 0 stayed where the potentials put them, and those tagged 2 moved as one body. The undoped stacks' and crystalline oxides' values were calculated beforehand in the DFT code, with the same PAW files. A threshold shift is the vacuum step of a blank, which is the same stack with a layer of HfO₂, less this stack's.", "check_against_measurements": "This method missed its check: for six elements, differences between mean shifts were 0.32 V off, where 0.25 was allowed and predicting no change gives 0.44. That supports a large change's direction, and not its size. The other quantities are unchecked. Measured with Al alone, in other stacks: +40 mV for each 10¹⁴/cm² (Suarez-Segovia et al., IEEE Electron Device Letters), and +0.12 V for 0.56 nm of its oxide (Zheng et al., IEEE Transactions on Electron Devices, 2022). No measured shift was compared for Na.", "limits": "There is no silicon channel, gate metal or fixed charge, and the layer was put at the interface by hand. The potentials have no explicit long-range electrostatics. PET-MAD's energies favour large dipoles more than r²SCAN's do, so it probably exaggerates differences between layers. The slab's free faces can set its gap. The melt's height is fixed by an assumed volume for each oxide, which the added thickness mostly repeats.", "note": "This is one small glass. Its step scatters from glass to glass by 0.6 to 1.2 V, depending on the layer, so only the mean of many is a prediction. A state's shares are as the DFT code divides it among the atoms, and another division would give other shares.", "zero_of_the_shifts": "The blank only adds HfO₂ to HfO₂, which should shift nothing, yet its vacuum step lies 0.26 ± 0.05 V from that of the stack with no layer, for an unknown cause. So the zero of these shifts is unsure by about that much, and those from the blank were mostly more negative than the measured ones.", "threshold_shift_of_all_cells_V": {"mean": -0.811, "standard_error": 0.077, "cells": 125, "mean_from_the_stack_with_no_layer": -0.545}, "r2SCAN": {"vacuum_step_hafnia_less_silica_eV": -0.898, "slab_gap_eV": 4.051, "highest_filled_state_shares": {"O": 0.94, "Si": 0.05, "Hf": 0.0, "Al": 0.0, "Na": 0.01}, "lowest_empty_state_shares": {"O": 0.39, "Si": 0.0, "Hf": 0.61, "Al": 0.0, "Na": 0.0}, "threshold_shift_V": 0.164, "largest_force_left_eV_per_angstrom": 0.432, "dopants": {"Al": {"effective_coordination_number": 3.98, "oxygen_bond_angstrom": 1.767, "share_of_its_oxygens_on_Si": 0.43, "share_of_its_oxygens_on_Hf": 0.5}, "Na": {"effective_coordination_number": 3.55, "oxygen_bond_angstrom": 2.414, "share_of_its_oxygens_on_Si": 0.64, "share_of_its_oxygens_on_Hf": 0.43}}, "Si_O_Si_bridges": 43, "oxygens_on_one_Si": 10, "O_O_bonds": 0}, "structure_from_the_learned_potentials": {"cell_angstrom": [10.5, 10.5, 29.0], "elements": "O O Si O O O O O O O Si O O O Si Si O O Si Si O O Si Si O O Si O Si Si O Si Si Si Si Si O Si Si O Si O Si O O O O O Si O O O O O O Si O O O O O O O Si O O Si O O O O O O Hf Hf Hf O O O Hf O O O O O Hf O O O Hf Hf Hf O O O Hf O O O O O Hf O O O O O O O Hf O O O O Hf O Hf O O Hf Hf O O O Hf O O O O O Hf O Hf Hf Hf Hf O Hf O O O Hf O Hf O O Al O O O Al Na Na O Na Al O Na O Al", "tags": "1010001011010010111101101000001110001111111110101111000010000010000101112211222121112211111212222121121221212212111112122111222222211112111222211111111111111111", "positions_angstrom": [[8.431, 8.967, 10.259], [10.096, 2.97, 6.379], [1.208, 9.545, 11.448], [10.276, 7.886, 8.502], [8.275, 9.634, 7.859], [0.673, 5.413, 7.621], [0.229, 4.348, 11.136], [6.567, 9.819, 5.714], [1.181, 6.466, 10.08], [0.905, 0.463, 12.186], [7.968, 6.648, 6.728], [5.125, 8.585, 17.82], [10.433, 0.871, 7.924], [6.603, 4.826, 8.72], [6.571, 7.106, 12.35], [10.237, 1.318, 6.369], [1.903, 2.699, 18.153], [9.898, 1.974, 13.703], [4.858, 8.62, 16.188], [1.618, 5.063, 10.701], [8.426, 7.992, 5.872], [3.493, 2.799, 11.453], [4.035, 4.247, 11.998], [3.906, 7.888, 8.278], [2.73, 5.276, 11.867], [9.047, 0.356, 5.745], [1.273, 0.52, 8.755], [5.052, 3.951, 6.898], [8.095, 9.594, 6.246], [8.754, 8.41, 8.811], [5.32, 4.545, 11.057], [4.249, 8.89, 11.322], [3.065, 2.755, 9.89], [2.573, 0.771, 6.215], [4.541, 2.48, 7.349], [5.128, 10.182, 6.379], [10.449, 8.564, 11.9], [9.954, 1.212, 12.322], [8.885, 9.022, 11.826], [6.946, 6.511, 10.868], [6.714, 5.002, 10.343], [2.651, 8.928, 11.831], [4.625, 3.804, 15.056], [2.426, 4.214, 9.562], [4.816, 2.244, 15.026], [2.347, 10.496, 7.65], [4.321, 4.376, 13.543], [4.578, 6.407, 8.129], [9.487, 3.57, 10.412], [9.613, 2.057, 10.958], [5.038, 7.736, 12.247], [8.003, 4.109, 10.788], [7.896, 7.128, 8.297], [5.435, 1.147, 7.061], [3.135, 2.264, 6.553], [9.962, 4.317, 7.341], [8.782, 0.063, 12.276], [4.354, 2.448, 8.956], [2.32, 7.533, 8.039], [6.473, 6.124, 6.371], [8.878, 5.3, 6.618], [1.109, 0.936, 5.534], [4.157, 8.381, 9.773], [0.96, 6.769, 8.515], [9.624, 3.639, 8.788], [4.681, 8.892, 7.264], [5.628, 5.337, 7.522], [1.866, 1.747, 9.586], [3.78, 10.468, 5.455], [7.691, 8.293, 12.612], [9.373, 2.406, 18.128], [1.048, 9.846, 9.848], [5.768, 5.695, 21.534], [7.022, 2.193, 23.116], [8.503, 4.209, 17.361], [5.818, 1.946, 19.238], [8.491, 5.697, 21.721], [5.768, 2.194, 21.534], [5.73, 0.444, 23.49], [3.381, 7.334, 18.296], [5.729, 7.45, 23.49], [4.511, 0.482, 19.73], [10.253, 9.538, 17.993], [4.567, 3.856, 19.831], [0.476, 3.946, 23.482], [9.607, 7.446, 22.009], [1.692, 0.392, 16.398], [9.908, 7.543, 19.67], [7.039, 3.986, 18.79], [2.944, 0.699, 17.959], [8.553, 0.454, 18.123], [7.024, 9.192, 23.116], [6.82, 1.445, 17.396], [3.243, 2.196, 21.73], [5.771, 9.191, 21.532], [9.605, 3.946, 22.008], [0.476, 0.445, 23.483], [4.675, 7.417, 19.947], [8.492, 9.195, 21.722], [1.758, 0.63, 19.587], [3.47, 7.748, 16.192], [4.355, 7.448, 22.02], [7.856, 6.161, 16.515], [8.172, 7.444, 23.539], [2.917, 3.946, 23.542], [4.84, 10.21, 15.883], [5.729, 3.948, 23.491], [8.698, 3.36, 15.68], [8.17, 3.946, 23.534], [1.767, 9.194, 23.115], [10.23, 4.045, 19.966], [0.475, 7.446, 23.483], [7.233, 7.122, 19.364], [7.173, 1.032, 14.675], [5.979, 5.588, 19.453], [4.412, 2.166, 17.732], [0.391, 2.204, 19.428], [0.518, 5.69, 21.526], [4.718, 5.72, 17.936], [1.769, 5.693, 23.114], [7.024, 5.696, 23.115], [1.924, 7.418, 19.795], [2.586, 9.215, 18.261], [7.716, 9.095, 17.815], [9.606, 0.446, 22.01], [3.24, 9.198, 21.73], [2.916, 0.446, 23.545], [3.241, 5.697, 21.728], [0.515, 2.194, 21.528], [8.172, 0.444, 23.537], [4.356, 0.446, 22.021], [7.109, 0.351, 19.638], [9.04, 7.579, 17.451], [0.966, 9.22, 19.534], [6.297, 8.912, 19.394], [4.357, 3.948, 22.018], [2.161, 5.535, 18.226], [3.474, 4.028, 17.906], [6.761, 6.048, 13.501], [0.517, 9.191, 21.528], [8.488, 2.195, 21.721], [1.769, 2.195, 23.114], [2.915, 7.446, 23.543], [0.577, 5.865, 19.441], [9.424, 0.554, 16.121], [10.155, 8.219, 15.952], [6.614, 6.184, 15.252], [5.821, 4.676, 15.656], [9.756, 0.504, 19.915], [3.25, 4.148, 15.893], [5.902, 1.159, 15.852], [6.504, 0.374, 9.939], [6.175, 10.086, 13.415], [9.892, 5.639, 17.814], [1.355, 2.447, 15.388], [0.235, 9.876, 16.302], [5.052, 10.232, 11.42], [3.116, 6.48, 14.357], [5.931, 7.816, 15.308], [8.697, 1.741, 15.012]]}, "structure_after_r2SCAN": {"cell_angstrom": [10.5, 10.5, 29.0], "elements": "O O Si O O O O O O O Si O O O Si Si O O Si Si O O Si Si O O Si O Si Si O Si Si Si Si Si O Si Si O Si O Si O O O O O Si O O O O O O Si O O O O O O O Si O O Si O O O O O O Hf Hf Hf O O O Hf O O O O O Hf O O O Hf Hf Hf O O O Hf O O O O O Hf O O O O O O O Hf O O O O Hf O Hf O O Hf Hf O O O Hf O O O O O Hf O Hf Hf Hf Hf O Hf O O O Hf O Hf O O Al O O O Al Na Na O Na Al O Na O Al", "tags": "1010001011010010111101101000001110001111111110101111000010000010000101112211222121112211111212222121121221212212111112122111222222211112111222211111111111111111", "positions_angstrom": [[8.467, 8.849, 10.293], [10.096, 2.97, 6.379], [1.216, 9.549, 11.469], [10.276, 7.886, 8.502], [8.275, 9.634, 7.859], [0.673, 5.413, 7.621], [0.151, 4.354, 11.133], [6.567, 9.819, 5.714], [1.159, 6.452, 10.08], [0.891, 0.463, 12.24], [7.968, 6.648, 6.728], [4.741, 8.769, 17.768], [10.433, 0.871, 7.924], [6.603, 4.826, 8.72], [6.596, 7.074, 12.329], [10.237, 1.318, 6.369], [1.486, 2.904, 18.167], [9.739, 1.99, 13.685], [4.499, 8.68, 16.135], [1.563, 5.041, 10.695], [8.426, 7.992, 5.872], [3.51, 2.804, 11.457], [3.985, 4.273, 12.017], [3.906, 7.888, 8.278], [2.648, 5.243, 11.884], [9.047, 0.356, 5.745], [1.273, 0.52, 8.755], [5.052, 3.951, 6.898], [8.095, 9.594, 6.246], [8.754, 8.41, 8.811], [5.287, 4.554, 11.07], [4.262, 8.932, 11.323], [3.07, 2.749, 9.892], [2.573, 0.771, 6.215], [4.541, 2.48, 7.349], [5.128, 10.182, 6.379], [10.467, 8.573, 11.957], [9.935, 1.184, 12.327], [8.888, 8.987, 11.832], [7.055, 6.41, 10.904], [6.693, 4.95, 10.342], [2.654, 8.924, 11.822], [4.407, 3.883, 15.095], [2.388, 4.193, 9.571], [4.454, 2.313, 15.065], [2.347, 10.496, 7.65], [4.291, 4.424, 13.554], [4.578, 6.407, 8.129], [9.451, 3.524, 10.397], [9.61, 2.019, 10.955], [5.106, 7.726, 12.136], [7.907, 3.926, 10.77], [7.896, 7.128, 8.297], [5.435, 1.147, 7.061], [3.135, 2.264, 6.553], [9.962, 4.317, 7.341], [8.753, 0.046, 12.261], [4.354, 2.448, 8.956], [2.32, 7.533, 8.039], [6.473, 6.124, 6.371], [8.878, 5.3, 6.618], [1.109, 0.936, 5.534], [4.155, 8.454, 9.76], [0.96, 6.769, 8.515], [9.624, 3.639, 8.788], [4.681, 8.892, 7.264], [5.628, 5.337, 7.522], [1.875, 1.738, 9.598], [3.78, 10.468, 5.455], [7.731, 8.233, 12.662], [8.954, 2.567, 18.084], [1.034, 9.868, 9.874], [5.356, 5.878, 21.525], [6.61, 2.376, 23.106], [8.031, 4.324, 17.233], [5.43, 2.127, 19.187], [8.079, 5.881, 21.711], [5.356, 2.377, 21.524], [5.318, 0.628, 23.481], [2.979, 7.526, 18.308], [5.317, 7.633, 23.48], [4.083, 0.69, 19.719], [9.848, 9.717, 18.004], [4.136, 4.069, 19.814], [0.064, 4.129, 23.472], [9.195, 7.629, 21.999], [1.306, 0.527, 16.466], [9.51, 7.692, 19.607], [6.607, 4.106, 18.755], [2.523, 0.914, 18.06], [8.159, 0.607, 18.082], [6.613, 9.375, 23.106], [6.44, 1.573, 17.251], [2.831, 2.38, 21.72], [5.359, 9.374, 21.522], [9.193, 4.129, 21.998], [0.064, 0.628, 23.473], [4.29, 7.607, 19.925], [8.081, 9.378, 21.712], [1.309, 0.813, 19.627], [3.047, 7.933, 16.211], [3.943, 7.632, 22.01], [7.501, 6.308, 16.514], [7.76, 7.627, 23.529], [2.505, 4.129, 23.532], [4.702, 10.196, 15.632], [5.317, 4.131, 23.481], [8.508, 3.434, 15.6], [7.758, 4.129, 23.524], [1.356, 9.378, 23.106], [9.806, 4.208, 19.969], [0.063, 7.629, 23.473], [6.837, 7.275, 19.332], [6.868, 1.2, 14.408], [5.582, 5.74, 19.441], [4.001, 2.357, 17.747], [-0.055, 2.388, 19.418], [0.107, 5.873, 21.516], [4.34, 5.908, 17.914], [1.357, 5.877, 23.105], [6.612, 5.879, 23.106], [1.508, 7.573, 19.781], [2.222, 9.414, 18.33], [7.334, 9.229, 17.806], [9.194, 0.63, 22.0], [2.828, 9.381, 21.72], [2.504, 0.63, 23.535], [2.829, 5.88, 21.719], [0.103, 2.377, 21.518], [7.76, 0.628, 23.528], [3.945, 0.63, 22.011], [6.677, 0.533, 19.558], [8.66, 7.708, 17.509], [0.568, 9.382, 19.538], [5.897, 9.068, 19.366], [3.945, 4.131, 22.009], [1.759, 5.718, 18.178], [3.088, 4.215, 17.909], [6.686, 6.051, 13.532], [0.106, 9.374, 21.518], [8.077, 2.378, 21.712], [1.358, 2.378, 23.104], [2.503, 7.629, 23.533], [0.167, 5.999, 19.418], [9.042, 0.633, 16.055], [9.848, 8.298, 16.014], [6.316, 6.213, 15.228], [5.695, 4.63, 15.73], [9.306, 0.69, 19.898], [3.048, 4.383, 15.872], [5.629, 1.208, 15.671], [6.538, 1.45, 11.765], [5.955, 9.644, 13.704], [9.441, 5.702, 17.835], [0.599, 2.521, 15.541], [-0.12, 9.978, 16.327], [4.992, 10.285, 11.652], [2.342, 6.382, 14.799], [5.489, 7.753, 15.264], [8.404, 1.821, 14.902]]}, "run_times": ["melt and quench of 2 cells with the learned potential PET-MAD, 64 runs (160 atoms): 2,497 to 6,176 s each on 4 vCPUs (AMD EPYC, Intel Xeon).", "r²SCAN relaxation, 125 runs (160 atoms): 102 to 936 s each on 16 vCPUs (AMD EPYC, Intel Xeon).", "HSE06 single point, 4 runs (160 atoms): 386 to 855 s each on 16 vCPUs (AMD EPYC, Intel Xeon)."]}